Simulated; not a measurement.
{"formula": "ZnMnSiO5", "space_group": "P-1", "property": "relaxed structure and formation energy", "method": {"name": "r²SCAN+U (U = 1.7 eV on Mn)", "program": "dft", "known_error": "On oxides and halides with a U in our tests, it missed measured formation enthalpies by 0.03 eV per atom and volumes by 1% on average. Its competing phases and elements may have used any of our builds. Put on one zero, their energies agreed within 0.13 meV per atom in nine of ten, but about one magnetic run in fifty ended in another state."}, "notes": ["A learned potential took the relaxation's first steps, and DFT finished it. No distortion of lower symmetry was looked for, except any that an order of spins or orbitals brings, so the crystal may be unstable against one.", "The hull is built from a list of measured and predicted phases of these elements, in the same method. Most of those were relaxed by a learned potential and then loosely by DFT, which in a few left the potential's cell as it was.", "The energies of the metals with a U, and of O₂, F₂ and Cl₂, each have a shift that is fitted to measured formation enthalpies.", "A label such as Mn1 counts that element's sites, in the structure's order.", "The formation energy is relative to hcp Zn, Mn's fitted energy, diamond Si and O₂'s fitted energy.", "Its gap is called direct or indirect in the zone of the magnetic cell, which is twice as large as the crystal's primitive cell and folds its bands.", "In our tests on oxides, the gap in r²SCAN with a U missed measured ones by 0.5 eV on average, and was about as often too wide as too narrow.", "r²SCAN+U can choose the wrong magnetic order, or give one to a crystal that really has none."], "caution": "Some of these results are doubtful; see the notes after them.", "values": {"formation_energy_eV_per_atom": -2.238, "energy_above_hull_meV_per_atom": 76, "band_gap_eV": 2.03, "gap_is_direct": false, "least_direct_gap_eV": 2.14, "density_g_per_cm3": 4.6, "volume_Å3_per_atom": 10.3, "magnetic_order": "antiferromagnetic", "kind_of_order_is_decided_in_this_method": true, "net_moment_μB_per_formula_unit": 0.0, "dimensions_of_bonding": 3, "is_polar": false, "nearest_neighbours_Å": {"Si–O": 1.6, "Mn–O": 1.85, "Zn–O": 1.93}, "neighbours": {"Zn": "6 O (4 at 1.93 to 2.15 and 2 at 2.67 to 2.68 Å) [1 more O at 2.93 Å]", "Mn1 and Mn2": "6 O at 1.85 to 1.94 Å [MnO₆ octahedron, angles 84 to 96°]", "Si": "4 O at 1.60 to 1.65 Å [SiO₄ tetrahedron, angles 101 to 117°]", "O1": "2 Mn at 1.86 and 1.87 Å and 1 Zn at 1.93 Å", "O2": "1 Si at 1.64 Å, 1 Mn at 1.94 Å and 2 Zn at 2.03 and 2.67 Å", "O3 and O4": "1 Si at 1.63 to 1.65 Å, 1 Mn at 1.90 to 1.94 Å and 1 Zn at 1.93 to 2.15 Å", "O5": "1 Si at 1.60 Å, 1 Mn at 1.85 Å (Si–O–Mn 141°) and 1 Zn at 2.68 Å"}, "shortest_distances_of_other_pairs_Å": {"Zn–Si": 2.94, "Zn–Mn": 2.98, "Mn–Si": 3.1, "Mn–Mn": 3.47, "Zn–Zn": 3.71, "Si–Si": 3.77}, "lowest_mixture_of_other_formulas": [{"formula": "Zn2Mn3O8", "space_group": "Pmn2_1", "share_of_atoms": 0.542, "formation_energy_eV_per_atom": -1.84, "structure_is_by_analogy": true}, {"formula": "SiO2", "space_group": "P3_221", "share_of_atoms": 0.312, "formation_energy_eV_per_atom": -3.12, "structure_is_from": "the Materials Project"}, {"formula": "Zn2SiO4", "space_group": "R-3", "share_of_atoms": 0.146, "formation_energy_eV_per_atom": -2.347, "structure_is_from": "the Materials Project"}], "energy_above_that_mixture_meV_per_atom": 76}, "structure": {"cell": {"a": 5.119, "b": 5.305, "c": 6.939, "alpha": 106.25, "beta": 106.08, "gamma": 102.44}, "sites": [["Zn", "2i", 0.2966, 0.6704, 0.2685], ["Mn", "1a", 0, 0, 0], ["Mn", "1b", 0, 0, 0.5], ["Si", "2i", 0.3161, 0.6623, 0.7622], ["O", "2i", 0.1167, 0.9537, 0.2636], ["O", "2i", 0.0669, 0.6583, 0.8691], ["O", "2i", 0.2504, 0.7984, 0.5773], ["O", "2i", 0.3153, 0.3434, 0.6496], ["O", "2i", 0.3719, 0.2036, 0.0523]], "relaxed_in": "r²SCAN+U (U = 1.7 eV on Mn)", "before_relaxation": {"source": "a calculated one from the Alexandria database", "space_group": "P-1", "cell": {"a": 5.312, "b": 5.363, "c": 7.116, "alpha": 107.8, "beta": 108.02, "gamma": 97.89}, "sites": [["Zn", "2i", 0.2677, 0.6353, 0.2435], ["Mn", "1a", 0, 0, 0], ["Mn", "1b", 0, 0, 0.5], ["Si", "2i", 0.3221, 0.639, 0.7476], ["O", "2i", 0.0994, 0.9384, 0.2578], ["O", "2i", 0.1299, 0.6821, 0.8928], ["O", "2i", 0.2294, 0.7596, 0.5583], ["O", "2i", 0.3155, 0.314, 0.6513], ["O", "2i", 0.3492, 0.2558, 0.1039]]}}, "notes_on_the_results": {"notes": ["The crystal's relaxation moved far from the starting structure.", "Through its 6 O, Zn shares edges with 1 Zn, 3 Mn and 1 Si, and corners with 1 Mn and 3 Si. Through its 6 O, Mn1 shares edges with 4 Zn, and corners with 2 Mn (Mn–O–Mn 137°) and 4 Si. Through its 6 O, Mn2 shares edges with 2 Zn, and corners with 2 Zn, 2 Mn (Mn–O–Mn 137°) and 4 Si. Through its 4 O, Si shares an edge with 1 Zn, and corners with 3 Zn and 4 Mn.", "Occupations of the d shells' natural orbitals, out of 1 for each spin, with U = 1.7 eV on Mn: Mn1, majority 0.99 × 3, 0.47, 0.44 and minority 0.34, 0.30, 0.16, 0.13, 0.11; Mn2, majority 0.99 × 3, 0.48, 0.45 and minority 0.34, 0.29, 0.17, 0.11, 0.10."]}, "run_times": {"relaxation_and_ground_state": ["The learned potential PET-OMat, first guess at the structure, which DFT may not use (16 atoms): 16 s on 4 vCPUs (AMD EPYC).", "r²SCAN+U single point, 22 runs (spin-polarised): from 6 s (16 atoms, 120 k-points, light settings) to 30 s (16 atoms, 280 k-points) on 16 vCPUs (AMD EPYC), summing to 5.1 min.", "r²SCAN+U single point, 8 runs (16 atoms, light settings): from 12 s (45 k-points) to 16 s (48 k-points, spin-polarised) on 4 vCPUs (AMD EPYC), summing to 1.9 min.", "r²SCAN+U relaxation, 4 runs (spin-polarised): from 18 s (32 atoms, 36 k-points, 5 steps) to 44 s (32 atoms, 48 k-points, 11 steps) on 16 vCPUs (AMD EPYC), summing to 1.8 min.", "r²SCAN+U single point with band energies, 3 runs (32 atoms, 140 k-points, spin-polarised): from 25 s (bands at 15 k-points) to 55 s (bands at 116 k-points) on 16 vCPUs (AMD EPYC), summing to 2.2 min.", "Together these used 2.6 vCPU-hours."]}}